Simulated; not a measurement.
{"material": "amorphous SiO₂/largely crystalline HfO₂ with an oxide layer of 75% Al and 25% Sn", "family": "dipole layers between amorphous silica and largely crystalline hafnia", "design": {"dopant": "Sn", "codopant": "Al", "share": 75}, "added_cations_1e14_per_cm2": {"Al": 5.44, "Sn": 1.81}, "method": "Learned potentials made this structure. NEP89 quenched the two films, and PET-MAD relaxed them, and then, with every mass set to 25 u, melted the middle of the stack at 5000 K, held it at 3200 K for 4.5 ps, cooled it to 1400 K in 9 ps and then to 100 K, and relaxed it. r²SCAN at 500 eV (PAW, Γ point, dipole correction) then relaxed it for up to 12 steps, towards 0.12 eV/Å. Atoms tagged 0 stayed where the potentials put them, and those tagged 2 moved as one body. The undoped stacks' and crystalline oxides' values were calculated beforehand in the DFT code, with the same PAW files. A threshold shift is the vacuum step of a blank, which is the same stack with a layer of HfO₂, less this stack's.", "check_against_measurements": "This method missed its check: for six elements, differences between mean shifts were 0.32 V off, where 0.25 was allowed and predicting no change gives 0.44. That supports a large change's direction, and not its size. The other quantities are unchecked. Measured with Al alone, in other stacks: +40 mV for each 10¹⁴/cm² (Suarez-Segovia et al., IEEE Electron Device Letters), and +0.12 V for 0.56 nm of its oxide (Zheng et al., IEEE Transactions on Electron Devices, 2022). No measured shift was compared for Sn.", "limits": "There is no silicon channel, gate metal or fixed charge, and the layer was put at the interface by hand. The potentials have no explicit long-range electrostatics. PET-MAD's energies favour large dipoles more than r²SCAN's do, so it probably exaggerates differences between layers. The slab's free faces can set its gap. The melt's height is fixed by an assumed volume for each oxide, which the added thickness mostly repeats.", "note": "This is one small glass. Its step scatters from glass to glass by 0.6 to 1.2 V, depending on the layer, so only the mean of many is a prediction. A state's shares are as the DFT code divides it among the atoms, and another division would give other shares.", "zero_of_the_shifts": "The blank only adds HfO₂ to HfO₂, which should shift nothing, yet its vacuum step lies 0.26 ± 0.05 V from that of the stack with no layer, for an unknown cause. So the zero of these shifts is unsure by about that much, and those from the blank were mostly more negative than the measured ones. This layer's mean shift is negative from the blank and positive from the stack with no layer, so the calculation doesn't show which way it moves a threshold.", "threshold_shift_of_all_cells_V": {"mean": -0.05, "standard_error": 0.076, "cells": 117, "mean_from_the_stack_with_no_layer": 0.253}, "r2SCAN": {"vacuum_step_hafnia_less_silica_eV": -3.166, "slab_gap_eV": 3.238, "highest_filled_state_shares": {"O": 0.95, "Si": 0.03, "Hf": 0.0, "Al": 0.01, "Sn": 0.01}, "lowest_empty_state_shares": {"O": 0.55, "Si": 0.02, "Hf": 0.08, "Al": 0.03, "Sn": 0.31}, "threshold_shift_V": 1.8, "largest_force_left_eV_per_angstrom": 0.064, "dopants": {"Al": {"effective_coordination_number": 4.01, "oxygen_bond_angstrom": 1.782, "share_of_its_oxygens_on_Si": 0.38, "share_of_its_oxygens_on_Hf": 0.57}, "Sn": {"effective_coordination_number": 4.82, "oxygen_bond_angstrom": 2.014, "share_of_its_oxygens_on_Si": 0.7, "share_of_its_oxygens_on_Hf": 0.3}}, "Si_O_Si_bridges": 42, "oxygens_on_one_Si": 13, "O_O_bonds": 0}, "structure_from_the_learned_potentials": {"cell_angstrom": [10.5, 10.5, 29.0], "elements": "O O O O O Si Si O Si Si Si Si O O O O O O Si O O O Si O Si Si O Si Si O O O O O O Si O O O O Si O O O O Si Si Si O O O Si Si Si O O O O O O O Si O O O Si O O Si Si O O Hf O O O Hf Hf O O O O Hf O O Hf O O Hf O Hf O O O Hf O O O O O Hf Hf O O O O O O O Hf O O O O O O O Hf Hf Hf Hf O O O O O Hf O O Hf Hf O O Hf Hf O O Hf Hf O Hf Hf O O O O O O Al O O O O Sn Al O O Al O Al O Sn O Al Al", "tags": "000111011101001011000011101100111010001100010100101011000010011110001111122112112121112111222211122221122222211211121122211122222212112112111221111111111111111111111", "positions_angstrom": [[0.65, 7.372, 8.864], [7.923, 1.244, 9.093], [8.606, 9.774, 6.08], [6.986, 4.036, 19.304], [3.219, 9.657, 10.47], [8.111, 6.443, 10.212], [7.054, 9.508, 6.523], [7.403, 6.404, 11.695], [8.062, 2.817, 9.463], [5.47, 3.714, 11.283], [3.577, 5.791, 7.455], [10.028, 8.492, 14.808], [9.646, 9.429, 8.388], [1.666, 3.479, 5.528], [9.041, 7.776, 10.348], [0.365, 2.667, 7.626], [3.479, 8.139, 15.343], [4.106, 7.338, 10.393], [6.63, 6.561, 7.258], [2.725, 1.775, 7.15], [2.504, 6.864, 6.856], [7.392, 6.573, 8.703], [3.28, 1.883, 12.298], [4.037, 2.904, 11.278], [8.5, 1.509, 12.881], [6.426, 0.661, 8.83], [5.623, 0.576, 10.213], [9.651, 4.017, 11.419], [10.016, 9.482, 6.82], [9.395, 3.806, 5.756], [9.366, 2.717, 10.399], [9.005, 5.069, 10.255], [2.632, 2.635, 13.6], [0.58, 0.2, 6.637], [8.119, 1.765, 14.546], [1.262, 1.297, 7.639], [8.175, 3.65, 8.068], [7.003, 2.709, 5.829], [6.721, 3.18, 10.379], [5.037, 5.055, 10.521], [0.353, 3.848, 6.48], [1.536, 0.612, 9.068], [5.041, 6.431, 7.547], [4.568, 0.925, 12.668], [3.737, 4.37, 6.709], [3.967, 8.567, 11.401], [5.783, 1.675, 6.138], [3.136, 2.977, 6.144], [8.556, 3.17, 12.613], [4.432, 2.27, 5.411], [1.911, 6.362, 14.191], [7.929, 3.869, 6.482], [3.604, 5.803, 10.341], [1.817, 10.444, 10.494], [6.676, 9.743, 8.096], [6.801, 7.912, 6.353], [5.627, 1.62, 7.773], [6.175, 0.134, 5.697], [5.439, 9.127, 11.872], [0.434, 5.36, 7.096], [0.163, 8.031, 6.403], [10.242, 8.515, 9.591], [0.583, 9.388, 10.677], [5.86, 3.817, 12.892], [1.063, 8.79, 14.36], [0.928, 6.899, 7.309], [2.892, 5.455, 8.887], [7.207, 5.324, 6.371], [5.743, 0.215, 11.787], [2.435, 7.902, 14.154], [2.624, 5.561, 11.558], [9.872, 0.762, 13.208], [10.342, 2.393, 18.085], [1.448, 0.139, 21.576], [10.192, 8.244, 23.586], [6.66, 6.475, 19.941], [10.037, 5.2, 15.971], [3.195, 1.555, 22.059], [0.7, 5.858, 17.634], [10.169, 1.278, 19.911], [6.697, 0.186, 23.531], [0.826, 4.149, 14.879], [10.193, 6.804, 22.062], [6.854, 9.337, 19.15], [3.362, 1.257, 19.911], [8.51, 5.314, 19.476], [4.944, 7.918, 21.772], [4.751, 6.618, 18.115], [1.475, 10.149, 19.495], [2.052, 1.056, 11.642], [4.945, 9.392, 23.161], [8.456, 5.39, 21.576], [3.195, 0.186, 23.532], [8.442, 7.916, 21.774], [3.173, 2.535, 18.321], [3.323, 9.235, 19.907], [5.002, 0.07, 15.288], [6.691, 8.244, 23.589], [4.944, 2.67, 21.769], [6.696, 5.435, 23.531], [4.945, 4.141, 23.16], [1.357, 5.045, 19.443], [6.15, 2.831, 15.921], [10.198, 5.435, 23.536], [3.195, 5.437, 23.534], [3.196, 8.246, 23.587], [8.456, 0.138, 21.576], [1.447, 5.389, 21.577], [10.197, 0.184, 23.534], [10.348, 7.65, 18.019], [10.089, 3.956, 19.586], [8.445, 2.667, 21.774], [1.714, 8.432, 18.21], [9.978, 9.34, 19.14], [1.526, 1.036, 18.138], [1.444, 7.917, 21.776], [9.1, 3.938, 17.156], [6.503, 7.68, 17.997], [3.193, 6.806, 22.061], [6.692, 6.806, 22.062], [1.445, 9.391, 23.162], [8.243, 5.28, 14.649], [3.107, 4.008, 19.788], [4.872, 3.708, 18.09], [4.95, 0.143, 21.576], [10.197, 2.994, 23.583], [8.445, 9.39, 23.161], [6.693, 2.996, 23.585], [1.448, 2.667, 21.772], [1.447, 4.14, 23.161], [8.429, 0.127, 19.49], [3.197, 2.995, 23.586], [6.636, 1.33, 19.854], [4.868, 5.162, 19.486], [6.694, 1.557, 22.061], [10.272, 6.596, 19.897], [8.388, 6.754, 18.005], [8.448, 4.141, 23.161], [4.948, 10.41, 19.405], [8.423, 1.417, 17.909], [6.648, 2.577, 18.025], [10.196, 1.554, 22.06], [4.946, 5.391, 21.575], [3.043, 6.519, 19.855], [0.324, 1.83, 15.914], [9.06, 7.917, 13.686], [4.59, 9.054, 17.814], [1.488, 3.571, 17.911], [8.503, 6.422, 13.062], [6.372, 8.111, 16.152], [7.24, 0.713, 12.259], [5.025, 1.251, 17.786], [3.085, 8.281, 12.72], [1.4, 4.948, 12.933], [4.86, 8.997, 15.928], [0.69, 3.56, 11.752], [10.059, 7.301, 15.982], [4.79, 1.59, 15.936], [9.513, 9.778, 15.65], [3.395, 7.882, 18.664], [3.206, 2.346, 16.188], [7.201, 3.591, 14.311], [9.881, 5.412, 12.569], [9.699, 0.862, 14.99], [1.773, 2.631, 15.166]]}, "structure_after_r2SCAN": {"cell_angstrom": [10.5, 10.5, 29.0], "elements": "O O O O O Si Si O Si Si Si Si O O O O O O Si O O O Si O Si Si O Si Si O O O O O O Si O O O O Si O O O O Si Si Si O O O Si Si Si O O O O O O O Si O O O Si O O Si Si O O Hf O O O Hf Hf O O O O Hf O O Hf O O Hf O Hf O O O Hf O O O O O Hf Hf O O O O O O O Hf O O O O O O O Hf Hf Hf Hf O O O O O Hf O O Hf Hf O O Hf Hf O O Hf Hf O Hf Hf O O O O O O Al O O O O Sn Al O O Al O Al O Sn O Al Al", "tags": "000111011101001011000011101100111010001100010100101011000010011110001111122112112121112111222211122221122222211211121122211122222212112112111221111111111111111111111", "positions_angstrom": [[0.65, 7.372, 8.864], [7.923, 1.244, 9.093], [8.606, 9.774, 6.08], [6.92, 4.254, 18.981], [3.23, 9.715, 10.435], [8.106, 6.475, 10.162], [7.054, 9.508, 6.523], [7.359, 6.406, 11.614], [8.064, 2.809, 9.432], [5.45, 3.757, 11.129], [3.577, 5.791, 7.455], [9.946, 8.691, 14.55], [9.646, 9.429, 8.388], [1.666, 3.479, 5.528], [9.042, 7.797, 10.352], [0.365, 2.667, 7.626], [3.36, 8.295, 15.209], [4.147, 7.4, 10.328], [6.63, 6.561, 7.258], [2.725, 1.775, 7.15], [2.504, 6.864, 6.856], [7.392, 6.573, 8.703], [3.253, 2.002, 12.122], [4.01, 2.959, 11.049], [8.472, 1.653, 12.717], [6.426, 0.661, 8.83], [5.584, 0.574, 10.18], [9.662, 4.109, 11.309], [10.016, 9.482, 6.82], [9.395, 3.806, 5.756], [9.354, 2.737, 10.389], [9.029, 5.126, 10.169], [2.617, 2.835, 13.38], [0.58, 0.2, 6.637], [8.087, 1.931, 14.39], [1.262, 1.297, 7.639], [8.175, 3.65, 8.068], [7.003, 2.709, 5.829], [6.725, 3.178, 10.325], [5.107, 5.111, 10.356], [0.353, 3.848, 6.48], [1.536, 0.612, 9.068], [5.041, 6.431, 7.547], [4.532, 1.074, 12.575], [3.737, 4.37, 6.709], [3.972, 8.616, 11.344], [5.783, 1.675, 6.138], [3.136, 2.977, 6.144], [8.544, 3.33, 12.505], [4.432, 2.27, 5.411], [1.688, 6.536, 14.102], [7.929, 3.869, 6.482], [3.671, 5.855, 10.284], [1.805, 10.453, 10.481], [6.676, 9.743, 8.096], [6.801, 7.912, 6.353], [5.627, 1.62, 7.773], [6.175, 0.134, 5.697], [5.396, 9.206, 11.922], [0.434, 5.36, 7.096], [0.163, 8.031, 6.403], [10.248, 8.521, 9.584], [0.601, 9.373, 10.682], [5.765, 3.868, 12.752], [0.992, 9.009, 14.157], [0.928, 6.899, 7.309], [2.892, 5.455, 8.887], [7.207, 5.324, 6.371], [5.704, 0.292, 11.758], [2.313, 8.04, 14.022], [2.848, 5.604, 11.625], [9.832, 0.891, 13.051], [10.295, 2.608, 17.785], [1.385, 0.334, 21.227], [10.129, 8.44, 23.237], [6.594, 6.68, 19.596], [10.054, 5.402, 15.658], [3.132, 1.751, 21.711], [0.666, 6.083, 17.32], [10.101, 1.485, 19.584], [6.633, 0.381, 23.182], [0.82, 4.244, 14.66], [10.13, 6.999, 21.714], [6.81, 9.552, 18.804], [3.326, 1.461, 19.588], [8.478, 5.494, 19.108], [4.88, 8.114, 21.424], [4.685, 6.813, 17.78], [1.418, 10.333, 19.162], [2.017, 1.098, 11.605], [4.881, 9.587, 22.812], [8.392, 5.586, 21.228], [3.131, 0.382, 23.184], [8.378, 8.112, 21.426], [3.126, 2.731, 18.006], [3.263, 9.43, 19.569], [5.028, 0.206, 15.027], [6.627, 8.44, 23.24], [4.881, 2.865, 21.42], [6.633, 5.63, 23.183], [4.882, 4.337, 22.811], [1.319, 5.256, 19.104], [6.089, 3.008, 15.654], [10.134, 5.631, 23.187], [3.132, 5.632, 23.185], [3.132, 8.442, 23.238], [8.392, 0.334, 21.228], [1.384, 5.584, 21.228], [10.134, 0.38, 23.185], [10.277, 7.875, 17.689], [10.066, 4.163, 19.296], [8.382, 2.863, 21.425], [1.649, 8.64, 17.875], [9.917, 9.552, 18.816], [1.484, 1.242, 17.852], [1.381, 8.112, 21.427], [9.078, 4.206, 16.909], [6.449, 7.871, 17.681], [3.13, 7.002, 21.713], [6.629, 7.001, 21.714], [1.382, 9.587, 22.813], [8.178, 5.462, 14.473], [3.061, 4.217, 19.462], [4.818, 3.907, 17.764], [4.886, 0.338, 21.227], [10.133, 3.19, 23.235], [8.382, 9.586, 22.813], [6.63, 3.191, 23.236], [1.384, 2.862, 21.423], [1.384, 4.336, 22.812], [8.371, 0.335, 19.144], [3.134, 3.19, 23.237], [6.586, 1.538, 19.532], [4.82, 5.363, 19.14], [6.631, 1.753, 21.712], [10.208, 6.806, 19.561], [8.332, 6.975, 17.696], [8.385, 4.336, 22.812], [4.897, 10.602, 19.074], [8.376, 1.64, 17.58], [6.588, 2.776, 17.718], [10.133, 1.749, 21.711], [4.883, 5.587, 21.226], [2.974, 6.736, 19.513], [0.276, 1.977, 15.686], [8.988, 8.129, 13.423], [4.559, 9.247, 17.505], [1.445, 3.774, 17.587], [8.498, 6.562, 12.916], [6.304, 8.218, 15.823], [7.197, 0.831, 12.183], [4.984, 1.438, 17.479], [3.024, 8.298, 12.607], [1.42, 5.063, 12.795], [4.815, 9.136, 15.624], [0.724, 3.729, 11.56], [9.978, 7.474, 15.684], [4.765, 1.735, 15.627], [9.432, 9.925, 15.477], [3.33, 8.086, 18.305], [3.168, 2.448, 15.906], [7.174, 3.767, 14.092], [9.9, 5.539, 12.493], [9.613, 1.014, 14.819], [1.732, 2.734, 14.912]]}, "run_times": ["melt and quench of 2 cells with the learned potential PET-MAD, 64 runs (165 atoms): 2,051 to 6,573 s each on 4 vCPUs (AMD EPYC, Intel Xeon).", "r²SCAN relaxation, 127 runs (165 atoms): 98 to 1,062 s each on 16 vCPUs (AMD EPYC, Intel Xeon).", "HSE06 single point, 3 runs (165 atoms): 389 to 684 s each on 16 vCPUs (AMD EPYC)."]}